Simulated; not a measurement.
{"formula": "Sn2O(CN2)", "space_group": "Pccn", "property": "point defect", "of": {"defect": "N on Sn's site"}, "method": {"name": "HSE06 supercell at one k-point, with the atoms held where r²SCAN left them after a search in PBEsol, and corrected for its size", "program": "VASP 6.6.1, with our DFT code for the band gap and the permittivities, and pydefect 0.10.1 for the correction"}, "notes": ["Charges from +1 to −1 were calculated, in a supercell of 96 atoms whose images lie 11.1 Å apart. There, at one mean-value k-point, away from Γ, VASP relaxed ten defect structures with PBEsol, and then, with r²SCAN, the best at each charge that the defect held. A relaxation stops, often at its first step in the second functional, once it is predicted to gain under 4 meV more in the first or 8 meV in the second, and that gain is counted. One that runs out of steps may have up to 50 meV left. The size correction (after Kumagai and Oba) uses a static permittivity of 12 to 69 by axis.", "Only the nearest neighbours are listed, so longer bonds may be left out.", "A shallow level's depth isn't the hybrid's own, since the model takes its mass and permittivity from the study in r²SCAN.", "The remaining notes are on the crystal's structure and ground state.", "The gap in r²SCAN is typically 20 to 30% too narrow, by our tests."], "caution": "Some of these results are doubtful; see the notes after them.", "structure": {"cell": {"a": 5.46, "b": 13.506, "c": 5.561}, "sites": [["Sn", "8e", 0.0476, 0.1505, 0.4651], ["C", "4a", 0, 0, 0], ["O", "4c", 0.25, 0.25, 0.2504], ["N", "8e", 0.1231, 0.0665, 0.0874]], "relaxed_in": "r²SCAN", "starting_structure": "a calculated one from the Materials Cloud three-dimensional crystals database, as copied in the data set Massive Atomic Diversity"}, "values": {"host_band_gap_eV": 2.0, "stable_charges": [0, -1], "transition_levels": [{"charges": "0/-1", "above_valence_band_eV": 0.01, "below_conduction_band_eV": 1.98, "kind": "shallow acceptor"}]}, "ground_state": {"method": "r²SCAN", "program": "our DFT code", "energy_above_hull_meV_per_atom": 78, "magnetic_order": "none"}, "notes_on_the_results": {"notes": ["VASP then ran HSE06 on two of the defect's structures and on the perfect cell, with the atoms held. Those are the states that were stable in r²SCAN or might become so, and the hybrid hasn't tested any other charge. The valence-band top is the perfect cell's highest level, moved by r²SCAN's step from its k-point to the true top, and the gap of 2.0 eV is HSE06's by our DFT code. These values leave out spin–orbit coupling, which hardly changes the ground state's gap.", "As the Fermi level rises through the gap, the defect's charge goes from 0 to −1. (0/−1) is shallow: no deeper state of its hole was found, and a hydrogen-like model with a calculated band mass of 0.61 free-electron masses binds it by roughly 0.012 eV. No positive state was found to be stable in the gap.", "Counting from the valence-band top, the study from r²SCAN's energies, in the same gap, has (0/−1) shallow, about 0.012 eV from the valence-band top by a hydrogen-like model.", "At a charge of −1, it has 1 N at 1.11 Å, where Sn had 2 O at 2.11 to 2.35 Å and 2 N at 2.23 to 2.42 Å (of which 2 O are now 2.98 to 3.04 Å away and 1 N is now 3.44 Å away), and lies 1.1 Å off the site, and one N atom has moved 2.3 Å off its site.", "In HSE06 some of the charge is in a band at a charge of 0, so that state is left out.", "At a charge of −1, HSE06 leaves a force of 1.6 eV/Å, net of any in the perfect cell, on an atom, so that state might gain up to some tenths of an eV by relaxing.", "These further numbers aren't settled. A state at a charge of 0 isn't counted, since some of the charge is in a band. If it is counted, then by HSE06's own states, at 0 and −1, (0/−1) lies 0.19 eV inside the valence band. The energy of so spread a hole depends on the cell. At its one k-point, the perfect crystal's highest filled level lies 0.25 eV below the valence-band top, and the hole gains up to 0.08 eV by exchange with itself."], "on_the_method": {"known_error": "This sort of defect wasn't checked systematically, but donors' levels deeper than 0.1 eV were 0.3 eV from measured ones on average, and anion vacancies' 0.5 eV."}}, "run_times": {"this_property": ["Our DFT code, r²SCAN single point (24 atoms, 24 k-points): 17 s on 4 vCPUs (AMD EPYC).", "Our DFT code, HSE06 single point with band energies (24 atoms, 24 k-points, bands at 3 k-points): 3.6 min on 16 vCPUs (AMD EPYC).", "Our DFT code, r²SCAN single point with band energies (24 atoms, 64 k-points, bands at 4 k-points): 27 s on 4 vCPUs (AMD EPYC).", "Our DFT code, r²SCAN DFPT Γ-point phonons, permittivity and Born charges with their ground state (24 atoms, 40 k-points, further k-points of its own for the field's response): 1.8 min on 16 vCPUs (AMD EPYC).", "Our DFT code, r²SCAN DFPT Γ-point phonons with their ground state (24 atoms, 168 k-points): 3.5 min on 16 vCPUs (AMD EPYC).", "pydefect, finite-size charge corrections, 14 runs: 2 to 3 s each on 4 vCPUs, summing to 33 s.", "Its runs, timed or not, include those on the perfect crystal, and the semilocal search for the defect's structures."]}}